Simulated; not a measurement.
{"formula": "YInO3", "space_group": "P6_3cm", "property": "relaxed structure and ground state", "method": {"name": "PBE+D3", "program": "dft", "in_general": "The crystal is relaxed with density functional theory in a plane-wave PAW code, using PBE+D3, with spin. That is PBE, a GGA functional, with the D3(BJ) correction for dispersion forces. DFT starts from a learned potential's guess (PET-MAD or PET-OMat) where that lies near the starting structure, and from the starting structure too where the guess goes far. A few collinear magnetic orders are tried wherever a moment survives, and the relaxation keeps the starting symmetry unless such an order lowers it. All this is at 0 K, for perfectly ordered crystals, without zero-point energy, spin–orbit coupling or a Hubbard U."}, "structure": {"cell": {"a": 6.305, "c": 12.304}, "sites": [["Y", "2a", 0, 0, 0], ["Y", "4b", "1/3", "2/3", 0.0355], ["In", "6c", 0.3335, 0, 0.2701], ["O", "2a", 0, 0, 0.3037], ["O", "4b", "1/3", "2/3", 0.2399], ["O", "6c", 0.3051, 0, 0.0981], ["O", "6c", 0.3635, 0, 0.44]], "relaxed_in": "PBE+D3", "starting_structure": "a measured one from the Crystallography Open Database", "before_relaxation": {"space_group": "P6_3cm", "cell": {"a": 6.26, "c": 12.249}, "sites": [["Y", "2a", 0, 0, 0], ["Y", "4b", "1/3", "2/3", 0.0312], ["In", "6c", 0.334, 0, 0.2664], ["O", "2a", 0, 0, 0.2803], ["O", "4b", "1/3", "2/3", 0.2344], ["O", "6c", 0.309, 0, 0.0966], ["O", "6c", 0.3679, 0, 0.4361]]}}, "values": {"volume_Å3_per_atom": 14.12, "density_g_per_cm3": 5.92, "formation_energy_eV_per_atom": -2.64, "band_gap_eV": 2.14, "least_direct_gap_eV": 2.31, "magnetic_order": "none"}, "measured": ["Measured at an unlisted temperature: a = 6.260 Å and c = 12.249 Å (Pistorius and Kruger, Journal of Inorganic and Nuclear Chemistry 38, 1471, 1976; COD 4031663). The relaxed volume is 1.9% larger. In the measured cell, the relaxed fractional coordinates put every atom within 0.23 Å of its measured place."], "notes_on_the_results": {"notes": ["Relaxed YInO₃: space group P6_3cm, 30 atoms in the primitive cell, 14.12 Å³ per atom, 5.92 g/cm³", "Neighbours: Y1 and Y2 have 7 O at 2.27 to 2.52 Å. In has 5 O at 2.10 to 2.14 Å [InO₅ trigonal bipyramid]. O1 and O2 have 3 In at 2.13 to 2.14 Å and 1 Y at 2.42 to 2.52 Å. O3 and O4 have 1 In at 2.10 to 2.12 Å and 3 Y at 2.27 to 2.41 Å. The shortest Y–In distance is 3.52 Å, In–In 3.64 Å and Y–Y 3.64 Å.", "DFT ends in this structure both from the starting structure and from a learned potential's guess.", "Formation energy: −2.640 eV per atom, from hcp Y (space group P6_3/mmc), fcc In (space group Fm-3m, not its usual form) and O₂ molecules.", "Magnetism: no moments survive from a start with parallel spins.", "Band gap (PBE+D3): 2.14 eV, indirect, from a point near k = (0.38, 0, 0) to Γ. The least direct gap is 2.31 eV, at Γ. Here k is in the reciprocal axes of the conventional cell."]}, "run_times": {"this_calculation": ["PBE+D3 single point, 3 runs (30 atoms): from 27 s (32 k-points, spin-polarised) to 46 s (108 k-points) on 4 vCPUs, summing to 1.7 min.", "PBE+D3 relaxation, 2 runs (30 atoms, 32 k-points, 5 steps): 24 to 27 s each on 4 vCPUs (Intel Xeon).", "PBE+D3 single point with band energies (30 atoms, 32 k-points, bands at 40 k-points): 11 s on 16 vCPUs (AMD EPYC).", "PBE+D3 single point with band energies (30 atoms, 32 k-points, bands at 13 k-points): 26 s on 4 vCPUs (AMD EPYC).", "s-dftd3, D3 dispersion energies at several volumes (30 atoms): 1 s on 4 vCPUs (Intel Xeon).", "Together these used 15 vCPU-minutes."]}}